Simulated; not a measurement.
{"formula": "MgAu8", "space_group": "I4/mmm", "property": "Mössbauer parameters", "of": {"nucleus": "197Au"}, "method": {"name": "r²SCAN", "program": "dft", "known_error": "Those of linear gold(I) were 11 to 38% too small, and those of square-planar gold(III) up to 1.9 mm/s off, most of all where the measured one is near zero."}, "notes": ["Spin–orbit coupling is left out, which can move the gradients at and beside Au. In our tests it moved some heavy elements' by next to nothing, and Bi's in Bi₂Se₃ by over half."], "structure": {"cell": {"a": 8.728, "c": 4.118}, "sites": [["Mg", "2a", 0, 0, 0], ["Au", "8h", 0.3366, 0.3366, 0], ["Au", "8i", 0.3305, 0, 0]], "relaxed_in": "r²SCAN", "starting_structure": "a calculated one from the Alexandria database"}, "values": {"sites": {"Au1": {"isomer_shift_mm_per_s": null, "quadrupole_splitting_mm_per_s": -0.7, "Vzz_1e21_V_per_m2": -6.45, "asymmetry": 0.42, "Vzz_axis": "at right angles to c"}, "Au2": {"isomer_shift_mm_per_s": null, "quadrupole_splitting_mm_per_s": 0.67, "Vzz_1e21_V_per_m2": 6.24, "asymmetry": {"from": 0.25, "to": 0.3}, "Vzz_axis": "at right angles to c (along its bonds to Au and Mg)"}}}, "ground_state": {"method": "r²SCAN", "program": "dft", "energy_above_hull_meV_per_atom": 3, "magnetic_order": "none"}, "notes_on_the_results": {"notes": ["The parameters are for atoms at rest. Velocities are for the γ ray of 77.3 keV. The splitting has the sign of eQVzz, for the ground level's tabulated quadrupole moment Q of +547 mb (Stone, IAEA, INDC(NDS)-0833, 2021). A site's number counts its element's sites in the structure's order.", "At Au1 the isomer shift comes out as +0.13 mm/s.", "At Au2 the isomer shift comes out as −0.17 mm/s.", "By Löwdin's projections in the DFT code, Au1's d orbitals hold 9.79 electrons, and dxy + dx²−y² − (dxz + dyz)/2 − dz² is +0.01, with z along the axis of Vzz; Au2's d orbitals hold 9.78 electrons, and dxy + dx²−y² − (dxz + dyz)/2 − dz² is −0.01, with z along the axis of Vzz. These counts move charge from anions to cations, so they compare only between sites with like neighbours, and to about 0.03 electron. A positive imbalance makes Vzz more positive, but uneven p orbitals, which aren't counted, often outweigh it.", "The isomer shift is against a source in Pt, from the density at the nucleus by a straight line that is fitted to the measured shifts of 12 sites. It misses those by nearly a fifth of their range, so the shift isn't given as a value.", "The remaining notes are on the crystal's structure and ground state.", "The crystal's relaxation began in space group C2/m with 9 atoms in the primitive cell, and ended within 0.03 Å of the higher symmetry of space group I4/mmm."]}, "run_times": {"this_property": ["r²SCAN single point with electric field gradients (9 atoms, 2,560 k-points): 59 s on 16 vCPUs (Intel Xeon).", "r²SCAN single point with electric field gradients on a coarser k-mesh as a check (9 atoms, 1,296 k-points): 50 s on 16 vCPUs (Intel Xeon).", "r²SCAN single point (9 atoms, 600 k-points): 14 s on 16 vCPUs (AMD EPYC).", "Together these used 33 vCPU-minutes."]}}